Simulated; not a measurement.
{"formula": "Sr2ScRhO6", "space_group": "Fm-3m", "property": "orbital make-up of the electronic states", "method": {"name": "r²SCAN, with Löwdin's projections of the states", "program": "our DFT code", "known_error": "In our tests on 61 crystals, our DFT code and VASP agreed within 0.05 eV on a centre and 1 point on a share nine times in ten, but another choice of orbitals often changes a share by 10 to 60% of itself, and typically moves a centre by 0.1 eV, or by 0.3 for an early metal's d and 0.7 for a metal's p."}, "notes": ["Our DFT code projects the states on free atoms' orbitals, made orthogonal by Löwdin's method, and our own script averages over energy, so counts and shares are approximate.", "A shell's centre is the mean energy of the middle 80% of its filled states, over all its element's atoms, and its marks are the means around their 10% and 90% points. Its count includes its share of the bonds, so a formally empty shell has one too.", "What a shell has below the lowest energy that is counted, as in the 2s bands of N, O and F, is left out, so its count can be short.", "Energies are from the Fermi level, and states are counted down to −12 eV. A shell may have gaps between its marks, so its centre is a mean and needn't be a level. Weight in a distant band can pull a mark far out, and the centre too.", "Densities of states are of both spins, and are converged to about 5%, except beside narrow peaks and in dips. Those at the Fermi level are averaged over about 0.1 eV, so beside a steep edge they take in its tail.", "The rest of the states lies in shells that aren't named, such as most elements' outer s, or in no orbital, as between the atoms. Most metals' empty p shells aren't projected on, so their neighbours' counts and shares take in part of that weight.", "The empty d shell of Sr is projected on for the shares, and not for the counts.", "The d shells of Sr and Sc are wide enough to take in part of the neighbours' states, so their weight in the filled states and at the Fermi level can be too high.", "The remaining notes are on the crystal's structure and ground state.", "Without a U, r²SCAN can turn an insulating oxide or halide with moments into a metal.", "r²SCAN can give a metal moments that are too large, or that the real one lacks, and can choose the wrong order."], "caution": "The crystal's structure or ground state is in some doubt; see the notes after the results.", "structure": {"cell": {"a": 7.968}, "sites": [["Sr", "8c", 0.25, 0.25, 0.25], ["Sc", "4a", 0, 0, 0], ["Rh", "4b", 0.5, 0.5, 0.5], ["O", "24e", 0.2571, 0, 0]], "relaxed_in": "r²SCAN", "starting_structure": "a calculated one from the Alexandria database"}, "values": {"filled_shells": {"Sc 3d": {"electrons_per_atom": 1.3, "centre_eV": -3.49, "lower_mark_eV": -5.9, "upper_mark_eV": -1.6}, "Rh 4d": {"electrons_per_atom": 6.6, "centre_eV": -4.56, "lower_mark_eV": -6.3, "upper_mark_eV": -0.6}, "O 2p": {"electrons_per_atom": 5.0, "centre_eV": -2.94, "lower_mark_eV": -5.6, "upper_mark_eV": -1.1}}, "states_at_the_fermi_level_per_eV_per_atom": 0.3, "mean_states_per_eV_per_atom_in_ranges_from_the_fermi_level": {"−1.5 to 0 eV": 0.47, "−0.3 to 0 eV": 0.22, "0 to 0.3 eV": 0.35, "0 to 1.5 eV": 0.13}, "shares_at_the_fermi_level_percent": {"Rh 4d": 50, "O 2p": 42, "Sr 4d": 3, "Sc 3d": 2, "the rest": 3}, "states_at_the_fermi_level_per_eV_per_atom_of_its_element": {"Sr 4d": 0.048, "Sc 3d": 0.057, "Rh 4d": 1.48, "O 2p": 0.21}}, "ground_state": {"method": "r²SCAN", "program": "our DFT code", "energy_above_hull_meV_per_atom": 0, "magnetic_order": "ferromagnetic"}, "notes_on_the_results": {"notes": ["Within 1.5 eV of the Fermi level the density of states, per eV and atom and averaged over about 0.1 eV, is highest (0.79) at the lower end of that range. Within 1.5 eV of the Fermi level it is lowest (0.000) at the upper end of that range.", "The remaining notes are on the crystal's structure and ground state.", "The Rh ions lie on a symmetry axis and, by a rough count from the net moment, may have their d level partly filled. Uniform strains that split it led to no clearly lower state, but no run started from a Jahn–Teller distortion that alternates from ion to ion. So r²SCAN could have missed a gap that needs such a distortion, or an order of the orbitals or charges.", "The ground state leaves out spin–orbit coupling, which is strong on Rh, and can change or remove the moments, and with them the order and any gap."]}, "run_times": {"this_property": ["Our DFT code, r²SCAN single point with density of states, 2 runs (10 atoms, 8×8×8 k-mesh, 14×14×14 k-mesh for the density of states, spin-polarised): 13 to 18 s each on 16 vCPUs (AMD EPYC).", "Of these, the runs added for the analysis of the shells (methods run: r²SCAN) used 3.5 vCPU-minutes.", "Of these, the runs added for the analysis of the Fermi level (methods run: r²SCAN) used 4.8 vCPU-minutes.", "A calculation may also rest on runs that weren't added for it."]}}